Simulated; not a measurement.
{"material": "Pm-3m TiRu(110) on P-3m1 Ta₂C(0001)", "family": "joints between two conductors", "design": {"substrate": "Ta2C", "film": "TiRu", "fit": 1}, "method": "One abrupt interface between two stoichiometric slabs in vacuum, at 0 K, with the film strained to the substrate. Indices are on the axes of each space group's standard setting. Each crystal was relaxed beforehand in r²SCAN+rVV10 in VASP. The learned potential PET-MAD ranked its faces and endings, and with D3 chose the arrangement, and but for magnetic metals and some other magnets set the film's thinning and inner displacements and each slab's far face, which DFT holds as they are. r²SCAN+rVV10 in our DFT code (PAW, 480 eV, dipole correction) relaxed up to 6 Å on each side of the interface, and the same atoms of each slab alone, for up to three pairs of endings. The values are those of the pair with the highest work of separation less the cost of its two cuts, which is the potential's less what the bare slabs gain in DFT.", "check_against_measurements": {"summary": "The works were compared with published values for 30 pairs. The 6 pairs of solid elements, whose values rest on estimated surface energies, were 0.27 J/m² off (root mean square), but the 24 of a metal on a carbide, nitride or boride, mostly measured as liquid drops and then raised by 28% (the median by which the solid metals' calculated surface energies exceed their liquids' measured surface tensions), were 1.3 J/m² too high on average, and their differences hardly beat predicting none (1.15 against 1.26 J/m²). The work functions of 41 faces, nearly all of elements, were 0.31 eV off, and 0.11 eV too low on average. Works between other compounds, and the distance, are unchecked. About a fifth of the library was added after this comparison: most of its magnets, ordered alloys and semimetals, every crystal of over 24 atoms, and those with Pr, Nd or a noble gas.", "properties": {"work of separation": {"bar": "missed, with an error in a change of 1.18 J/m², against a bar of 0.45 and 1.44 for predicting no change", "least_change_taken_as_resolved": "1.45 J/m²"}, "contact potential": {"bar": "missed, with an error in a change of 0.41 eV, against a bar of 0.30 and 0.82 for predicting no change", "least_change_taken_as_resolved": "0.45 eV"}}}, "warnings": ["Nothing tests how far the two crystals would react in time, or whether this interface could be grown. Other faces, endings or oxygen contents can give very different values."], "substrate": {"formula": "Ta2C", "space_group": "P-3m1", "lattice_lengths_A": [3.103, 3.103, 4.935], "face": "(0001)", "cells_in_the_ending": 1, "outer_planes_before_relaxing": "Ta, C at 1.3 Å, Ta at 2.5 Å", "on_the_relaxed_bare_face": "each element's outermost atom lies at a depth of 0.0 Å for Ta and 1.2 Å for C", "bare_work_function_eV": 5.05}, "film": {"formula": "TiRu", "space_group": "Pm-3m", "lattice_lengths_A": [3.064, 3.064, 3.064], "face": "(110)", "cells_in_the_ending": 1, "outer_planes_before_relaxing": "TiRu, TiRu at 2.2 Å", "on_the_relaxed_bare_face": "each element's outermost atom lies at a depth of 0.0 Å for Ti and 0.2 Å for Ru", "note": "The lattice lengths are the unstrained crystal's, and the bare levels the strained film's.", "bare_work_function_eV": 4.61}, "fit": "5 cells of TiRu(110) on 8 of Ta₂C(0001), with [001] along [11-20], in 66.7 Å² and 132 atoms; the film is strained by +1.3% and −0.8% in the plane and +0.3% along its normal", "values": {"work_of_separation_J_per_m2": 5.49, "shortest_distance_across_A": 2.66, "contact_potential_eV": -0.44}, "standard_errors": {}, "definitions": {"work_of_separation_J_per_m2": "The energy to part the interface into two relaxed slabs, with the film still strained.", "shortest_distance_across_A": "The shortest distance between an atom of the substrate and one of the film.", "contact_potential_eV": "The film's work function less the substrate's, on the bare faces that join."}, "search": ["the learned potential PET-MAD, with D3's dispersion, relaxed 32 placings, and has a work of separation of 5.82 J/m² for this one", "Ta₂C ends, before relaxing and in one cell of its face, in Ta, C at 1.3 Å, Ta at 2.5 Å", "TiRu ends, before relaxing and in one cell of its face, in TiRu, TiRu at 2.2 Å"], "other_endings": [], "bonding": "shortest distance across 2.66 Å (Ru–Ta, the film's atom first); contacts within 1.17 times their covalent radii and 0.7 Å of both atoms' shortest: Ru–Ta 21.0 per nm² at 2.66–3.31 Å, Ti–Ta 18.0 per nm² at 2.76–3.25 Å", "structure": {"cell_A": [[3.103, 0.0, 0.0], [0.0, 21.496, 0.0], [0.0, 0.0, 40.32]], "symbols": "Ta C Ta Ta C Ta Ta C Ta Ta C Ta Ta C Ta Ta C Ta Ta C Ta Ta C Ta Ta C Ta Ta C Ta Ta C Ta Ta C Ta Ta C Ta Ta C Ta Ta C Ta Ta C Ta Ta C Ta Ta C Ta Ta C Ta Ta C Ta Ta C Ta Ta C Ta Ta C Ta Ta C Ta Ti Ru Ti Ru Ti Ru Ti Ru Ti Ru Ti Ru Ti Ru Ti Ru Ti Ru Ti Ru Ti Ru Ti Ru Ti Ru Ti Ru Ti Ru Ti Ru Ti Ru Ti Ru Ti Ru Ti Ru Ti Ru Ti Ru Ti Ru Ti Ru Ti Ru Ti Ru Ti Ru Ti Ru Ti Ru Ti Ru", "substrate_atoms": 72, "positions_from_the_learned_potential_A": [[1.55, 0.9, 7.39], [0.0, 0.0, 8.65], [0.01, 1.8, 9.9], [1.55, 0.9, 12.31], [0.0, 0.0, 13.57], [0.0, 1.79, 14.82], [1.64, 0.89, 17.21], [0.11, 21.47, 18.45], [0.12, 1.71, 19.69], [0.0, 3.59, 7.39], [1.56, 2.69, 8.65], [1.56, 4.48, 9.9], [0.0, 3.58, 12.31], [1.55, 2.69, 13.57], [1.55, 4.48, 14.82], [0.06, 3.57, 17.23], [1.63, 2.65, 18.48], [1.55, 4.39, 19.75], [1.55, 6.27, 7.39], [0.0, 5.38, 8.65], [0.01, 7.17, 9.9], [1.55, 6.27, 12.31], [0.0, 5.37, 13.57], [0.0, 7.17, 14.82], [1.53, 6.24, 17.28], [3.1, 5.34, 18.53], [3.01, 7.17, 19.77], [0.0, 8.96, 7.39], [1.56, 8.07, 8.65], [1.56, 9.86, 9.9], [3.1, 8.96, 12.31], [1.55, 8.06, 13.57], [1.55, 9.85, 14.82], [3.01, 8.94, 17.24], [1.45, 8.04, 18.48], [1.39, 9.84, 19.69], [1.55, 11.65, 7.39], [0.0, 10.75, 8.65], [0.01, 12.54, 9.9], [1.55, 11.64, 12.31], [0.0, 10.75, 13.57], [0.0, 12.54, 14.82], [1.45, 11.66, 17.24], [2.98, 10.75, 18.47], [3.0, 12.49, 19.77], [0.0, 14.33, 7.39], [1.56, 13.44, 8.65], [1.56, 15.23, 9.9], [0.0, 14.33, 12.31], [1.55, 13.43, 13.57], [1.55, 15.23, 14.82], [3.05, 14.33, 17.27], [1.47, 13.44, 18.53], [1.54, 15.28, 19.76], [1.55, 17.02, 7.39], [0.0, 16.13, 8.65], [0.01, 17.92, 9.9], [1.55, 17.02, 12.31], [0.0, 16.12, 13.57], [0.0, 17.91, 14.82], [1.58, 17.01, 17.23], [0.02, 16.13, 18.49], [0.12, 17.96, 19.68], [0.0, 19.71, 7.39], [1.56, 18.81, 8.65], [1.56, 20.6, 9.9], [3.1, 19.7, 12.31], [1.55, 18.81, 13.57], [1.55, 20.6, 14.82], [0.09, 19.7, 17.21], [1.65, 18.81, 18.44], [1.69, 20.58, 19.73], [2.25, 7.66, 32.93], [0.71, 9.81, 32.77], [2.25, 9.81, 30.8], [0.7, 7.66, 30.74], [2.25, 7.66, 28.59], [0.7, 9.81, 28.57], [2.33, 9.81, 26.45], [0.76, 7.66, 26.44], [2.41, 7.68, 24.29], [0.91, 9.81, 24.3], [2.71, 9.8, 22.08], [1.05, 7.7, 22.12], [2.25, 3.36, 32.93], [0.71, 5.51, 32.77], [2.25, 5.51, 30.8], [0.7, 3.36, 30.74], [2.25, 3.36, 28.59], [0.7, 5.51, 28.57], [2.27, 5.51, 26.44], [0.66, 3.36, 26.42], [2.17, 3.36, 24.24], [0.75, 5.53, 24.29], [2.38, 5.55, 22.15], [0.47, 3.4, 22.08], [2.25, 20.56, 32.93], [0.71, 1.21, 32.77], [2.25, 1.21, 30.8], [0.7, 20.56, 30.74], [2.25, 20.56, 28.59], [0.7, 1.21, 28.57], [2.17, 1.21, 26.42], [0.61, 20.56, 26.41], [2.05, 20.55, 24.24], [0.51, 1.2, 24.25], [1.86, 1.24, 22.07], [0.3, 20.54, 22.01], [2.25, 16.26, 32.93], [0.71, 18.41, 32.77], [2.25, 18.41, 30.8], [0.7, 16.26, 30.74], [2.25, 16.26, 28.59], [0.7, 18.41, 28.57], [2.18, 18.41, 26.43], [0.67, 16.26, 26.42], [2.18, 16.25, 24.25], [0.52, 18.42, 24.26], [1.88, 18.36, 22.08], [0.51, 16.23, 22.1], [2.25, 11.96, 32.93], [0.71, 14.11, 32.77], [2.25, 14.11, 30.8], [0.7, 11.96, 30.74], [2.25, 11.96, 28.59], [0.7, 14.11, 28.57], [2.27, 14.11, 26.44], [0.77, 11.96, 26.44], [2.42, 11.94, 24.27], [0.77, 14.09, 24.29], [2.43, 14.08, 22.14], [1.08, 11.91, 22.1]], "relaxed_positions_A": [[1.55, 0.9, 7.39], [0.0, 0.0, 8.65], [0.01, 1.8, 9.9], [1.55, 0.9, 12.31], [0.0, 0.0, 13.57], [0.0, 1.79, 14.82], [1.64, 0.88, 17.24], [0.11, 21.48, 18.48], [0.12, 1.72, 19.74], [0.0, 3.59, 7.39], [1.56, 2.69, 8.65], [1.56, 4.48, 9.9], [0.0, 3.58, 12.31], [1.55, 2.69, 13.57], [1.55, 4.48, 14.82], [0.05, 3.57, 17.26], [1.64, 2.65, 18.5], [1.57, 4.41, 19.77], [1.55, 6.27, 7.39], [0.0, 5.38, 8.65], [0.01, 7.17, 9.9], [1.55, 6.27, 12.31], [0.0, 5.37, 13.57], [0.0, 7.17, 14.82], [1.53, 6.24, 17.29], [3.1, 5.36, 18.53], [2.98, 7.18, 19.79], [0.0, 8.96, 7.39], [1.56, 8.07, 8.65], [1.56, 9.86, 9.9], [3.1, 8.96, 12.31], [1.55, 8.06, 13.57], [1.55, 9.85, 14.82], [3.0, 8.93, 17.26], [1.44, 8.05, 18.5], [1.37, 9.84, 19.72], [1.55, 11.65, 7.39], [0.0, 10.75, 8.65], [0.01, 12.54, 9.9], [1.55, 11.64, 12.31], [0.0, 10.75, 13.57], [0.0, 12.54, 14.82], [1.44, 11.65, 17.26], [2.97, 10.74, 18.48], [2.96, 12.48, 19.79], [0.0, 14.33, 7.39], [1.56, 13.44, 8.65], [1.56, 15.23, 9.9], [0.0, 14.33, 12.31], [1.55, 13.43, 13.57], [1.55, 15.23, 14.82], [3.04, 14.32, 17.28], [1.45, 13.44, 18.53], [1.54, 15.25, 19.78], [1.55, 17.02, 7.39], [0.0, 16.13, 8.65], [0.01, 17.92, 9.9], [1.55, 17.02, 12.31], [0.0, 16.12, 13.57], [0.0, 17.91, 14.82], [1.58, 17.01, 17.26], [0.01, 16.12, 18.51], [0.12, 17.95, 19.72], [0.0, 19.71, 7.39], [1.56, 18.81, 8.65], [1.56, 20.6, 9.9], [3.1, 19.7, 12.31], [1.55, 18.81, 13.57], [1.55, 20.6, 14.82], [0.08, 19.69, 17.24], [1.64, 18.81, 18.46], [1.69, 20.58, 19.78], [2.28, 7.65, 32.96], [0.73, 9.8, 32.8], [2.28, 9.8, 30.83], [0.72, 7.65, 30.76], [2.27, 7.65, 28.62], [0.72, 9.8, 28.59], [2.36, 9.81, 26.47], [0.79, 7.65, 26.46], [2.43, 7.67, 24.32], [0.93, 9.8, 24.3], [2.72, 9.79, 22.12], [1.07, 7.68, 22.13], [2.28, 3.35, 32.96], [0.73, 5.5, 32.8], [2.28, 5.5, 30.83], [0.72, 3.35, 30.76], [2.27, 3.35, 28.62], [0.72, 5.5, 28.59], [2.29, 5.49, 26.46], [0.68, 3.35, 26.44], [2.19, 3.35, 24.25], [0.78, 5.52, 24.31], [2.4, 5.56, 22.19], [0.5, 3.36, 22.07], [2.28, 20.55, 32.96], [0.73, 1.2, 32.8], [2.28, 1.2, 30.83], [0.72, 20.55, 30.76], [2.27, 20.55, 28.62], [0.72, 1.2, 28.59], [2.19, 1.21, 26.45], [0.63, 20.55, 26.44], [2.07, 20.55, 24.3], [0.53, 1.19, 24.28], [1.86, 1.18, 22.13], [0.31, 20.54, 22.05], [2.28, 16.25, 32.96], [0.73, 18.4, 32.8], [2.28, 18.4, 30.83], [0.72, 16.25, 30.76], [2.27, 16.25, 28.62], [0.72, 18.4, 28.59], [2.2, 18.4, 26.45], [0.69, 16.25, 26.45], [2.22, 16.24, 24.28], [0.54, 18.42, 24.29], [1.89, 18.37, 22.15], [0.55, 16.23, 22.13], [2.28, 11.95, 32.96], [0.73, 14.1, 32.8], [2.28, 14.1, 30.83], [0.72, 11.95, 30.76], [2.27, 11.95, 28.62], [0.72, 14.1, 28.59], [2.3, 14.1, 26.46], [0.79, 11.95, 26.46], [2.44, 11.93, 24.29], [0.81, 14.08, 24.31], [2.48, 14.06, 22.17], [1.1, 11.92, 22.1]], "largest_force_eV_per_A": 0.041}, "run_times": ["structure search with the learned potential PET-MAD and D3 (132 atoms): 192 s on 16 vCPUs (AMD EPYC).", "r²SCAN+rVV10 relaxation of a slab in our DFT code, 3 runs (60 to 132 atoms): 85 to 862 s each on 16 vCPUs (AMD EPYC, Intel Xeon).", "r²SCAN+rVV10 single point of a slab in our DFT code, 3 runs (60 to 132 atoms): 24 to 412 s each on 16 vCPUs (AMD EPYC)."]}